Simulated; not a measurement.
{"material": "PbZr₀.₂₅Ge₀.₇₅O₃/PbTiO₃ on PbTiO₃(001)", "family": "junctions of perovskite oxides", "design": {"substrate": "PbTiO3", "face": "001", "first": "PbZr0.25Ge0.75O3", "second": "PbTiO3"}, "junction": "PbZr₀.₂₅Ge₀.₇₅O₃/PbTiO₃ on PbTiO₃(001)", "structure": "perovskite", "substrate": "PbTiO₃", "face": "(001)", "method": {"program": "dft", "version": "0.2.0 for most permittivities and relaxations of superlattices", "settings": "PAW at 520 eV. Each layer is relaxed in r²SCAN as a strained bulk crystal. Its band edges are those of a dielectric-dependent hybrid, which is PBE0 with its share of exact exchange set once to the inverse of the layer's electronic permittivity in r²SCAN. r²SCAN adds the shifts from a finer k-mesh and from spin–orbit coupling. The potentials at the atoms of an r²SCAN superlattice line up the two layers, whose middles are held while the interfaces relax, and the barriers are the mean of its two interfaces'."}, "check_against_measurements": {"summary": "The barrier for holes was compared with five measured junctions (Schafranek et al., 2011; Treske et al., 2015; Baniecki et al., 2017; Kim et al., 2019; Hoffmann et al., 2026), which are too few for a verdict. Two of the five are photoemission values that their authors think 0.3 and 0.4 eV too small, and two more junctions were left out since laboratories disagree. Its mean error was 0.58 eV in a value, more than the measured values' mean size of 0.34 eV, and 0.43 eV in a change between two junctions, which beats predicting no change (0.73 eV) only through one of the five. Two barriers calculated as 1.1 eV were measured as 0.16 and 0.30 eV, and one calculated as −0.54 eV as 0.15 eV. HSE06, which hadn't been chosen beforehand, did better on the same five, with 0.37 eV in a value and 0.16 eV in a change. The barrier for electrons did worse than predicting no change, with a mean error of 1.2 eV on six junctions, whose values were derived from valence offsets and gaps, or from tunnelling fits that their authors call underestimates (Kim et al., 2017 and 2019; Cho et al., 2021). Alloys and the gaps are unchecked.", "properties": {"barrier for holes": {"bar": "missed, with too few cases, an error in a change of 0.43 eV, against a bar of 0.35 and 0.73 for predicting no change, and an error in a value of 0.58 eV, against a bar of 0.17", "least_change_taken_as_resolved": "0.75 eV"}}, "failed": {"barrier for electrons": "an error in a change of 0.83 eV, against a bar of 0.13 and 0.27 for predicting no change"}}, "warnings": "An alloy is one small ordered cell, the interfaces are undoped, and the atoms don't vibrate. Whether a layer could be grown, or would relax its strain, separate or take another structure, is untested. Each bulk layer keeps a centre of inversion, so a ferroelectric is calculated unpolarised. The superlattice's free planes can polarise. In five junctions with a titanate, barring their moves in the plane changed the r²SCAN line-up by up to 0.05 eV. Relaxed in the DFT code's r²SCAN, eleven alloys' lattice constants lay from 0.1% below to 0.8% above the interpolated ones, so an alloy's strains can be out by that much. Two B cations in equal amounts are in rock-salt order, whose gap may be far from a random alloy's. The layers share an AO plane at one interface and a BO₂ plane at the other, and the barriers are the mean of the two. Those planes leave no charge even where the cations' valences differ, so any electron gas is left out.", "definitions": "The barrier for electrons is the second layer's conduction edge less the first's, and that for holes is the first's valence edge less the second's. Of the four methods, the last is the result, and the only one that the check against measurements speaks of. The substrate only sets the lattice in the plane. Strain is positive under tension, against a lattice that in an alloy is interpolated linearly between calculated ones.", "barriers_from_the_first_layer_into_the_second_eV": {"r²SCAN": {"electrons": -0.509, "holes": -0.121}, "HSE06": {"electrons": -0.338, "holes": -0.226}, "dielectric-dependent hybrid": {"electrons": -0.451, "holes": -0.351}, "that hybrid with spin–orbit coupling": {"electrons": -0.405, "holes": -0.355}}, "calculated_alignment": "straddling (type I)", "layers": [{"material": "PbZr₀.₂₅Ge₀.₇₅O₃", "is_an_ordered_model_of_an_alloy": true, "strains_along_the_cell_vectors_in_the_plane_percent": [0.52, 0.52], "principal_strains_in_the_plane_percent": [0.52, 0.52], "strain_along_the_growth_percent": -0.01, "mean_bonds_A": {"Zr–O": 2.077, "Ge–O": 1.927}, "mean_B_O_B_angles_degrees": {"in the plane": 177.8, "across the plane": 176.0}, "electronic_permittivity_r2scan": 5.9, "share_of_exact_exchange": 0.17, "orbitals_of_the_edges_r2scan": {"valence": {"O 2s": 0.006, "O 2p": 0.677, "Ge 4p": 0.016, "Pb 6s": 0.292, "Pb 6p": 0.007}, "conduction": {"O 2s": 0.122, "O 2p": 0.202, "Zr 5s": 0.022, "Zr 4d": 0.009, "Ge 4s": 0.547, "Pb 6s": 0.009, "Pb 6p": 0.083}}, "gap_eV": {"r²SCAN": 2.5, "HSE06": 3.245, "dielectric-dependent hybrid": 3.302, "that hybrid with spin–orbit coupling": 3.226}, "structure_before_relaxing_A": {"symbols": ["O", "O", "O", "O", "O", "O", "O", "O", "O", "O", "O", "O", "Zr", "Ge", "Ge", "Ge", "Pb", "Pb", "Pb", "Pb"], "cell": [[5.564, 0.0, 0.0], [0.0, 5.564, 0.0], [0.0, 0.0, 7.802497]], "positions": [[1.2519, 1.5301, -0.195079], [4.0339, 1.2519, 0.195079], [1.5301, 4.3121, -0.195079], [4.3121, 4.0339, 0.195079], [0.278176, 0.0, 1.950624], [2.503824, 2.782, 1.950624], [1.2519, 1.5301, 4.096328], [4.0339, 1.2519, 3.70617], [1.5301, 4.3121, 4.096328], [4.3121, 4.0339, 3.70617], [-0.278176, 0.0, 5.851873], [3.060176, 2.782, 5.851873], [0.0, 0.0, 0.0], [2.782, 2.782, 0.0], [0.0, 0.0, 3.901249], [2.782, 2.782, 3.901249], [2.782, 0.0, 1.950624], [0.0, 2.782, 1.950624], [2.782, 0.0, 5.851873], [0.0, 2.782, 5.851873]]}, "structure_after_relaxing_A": {"symbols": ["O", "O", "O", "O", "O", "O", "O", "O", "O", "O", "O", "O", "Zr", "Ge", "Ge", "Ge", "Pb", "Pb", "Pb", "Pb"], "cell": [[5.564, 0.0, 0.0], [-0.0, 5.564, 0.0], [-0.009431, -0.003103, 7.826477]], "positions": [[1.456852, 1.462606, 7.781713], [4.098058, 1.465984, 0.023623], [1.456511, 4.094914, 7.802855], [4.097717, 4.098291, 0.044764], [0.040979, 0.013055, 2.082605], [2.694592, 2.750953, 2.036888], [1.386017, 1.388009, 3.968015], [4.168726, 1.388285, 3.884599], [1.385843, 4.172612, 3.941878], [4.168552, 4.172888, 3.858462], [5.51359, -0.016158, 5.743872], [2.859977, 2.809944, 5.78959], [-0.0, 0.0, 0.0], [2.782, 2.782, 0.0], [-0.004716, -0.001551, 3.913239], [2.777284, 2.780449, 3.913239], [2.796208, 0.018709, 2.050409], [0.041536, 2.787268, 2.04936], [2.758361, -0.021811, 5.776068], [-0.050967, 2.77363, 5.777117]]}}, {"material": "PbTiO₃", "is_an_ordered_model_of_an_alloy": false, "strains_along_the_cell_vectors_in_the_plane_percent": [0.0, 0.0], "principal_strains_in_the_plane_percent": [-0.0, -0.0], "strain_along_the_growth_percent": -0.04, "mean_bonds_A": {"Ti–O": 1.969}, "mean_B_O_B_angles_degrees": {"in the plane": 175.1, "across the plane": 173.2}, "electronic_permittivity_r2scan": 7.59, "share_of_exact_exchange": 0.132, "orbitals_of_the_edges_r2scan": {"valence": {"O 2p": 0.735, "Pb 6s": 0.264}, "conduction": {"Ti 3d": 0.999}}, "gap_eV": {"r²SCAN": 1.869, "HSE06": 2.681, "dielectric-dependent hybrid": 2.5, "that hybrid with spin–orbit coupling": 2.467}, "structure_before_relaxing_A": {"symbols": ["O", "O", "O", "O", "O", "O", "O", "O", "O", "O", "O", "O", "Ti", "Ti", "Ti", "Ti", "Pb", "Pb", "Pb", "Pb"], "cell": [[5.564, 0.0, 0.0], [0.0, 5.564, 0.0], [0.0, 0.0, 7.869]], "positions": [[1.2519, 1.5301, -0.196717], [4.0339, 1.2519, 0.196717], [1.5301, 4.3121, -0.196717], [4.3121, 4.0339, 0.196717], [0.278211, 0.0, 1.96725], [2.503789, 2.782, 1.96725], [1.2519, 1.5301, 4.131217], [4.0339, 1.2519, 3.737783], [1.5301, 4.3121, 4.131217], [4.3121, 4.0339, 3.737783], [-0.278211, 0.0, 5.90175], [3.060211, 2.782, 5.90175], [0.0, 0.0, 0.0], [2.782, 2.782, 0.0], [0.0, 0.0, 3.9345], [2.782, 2.782, 3.9345], [2.782, 0.0, 1.96725], [0.0, 2.782, 1.96725], [2.782, 0.0, 5.90175], [0.0, 2.782, 5.90175]]}, "structure_after_relaxing_A": {"symbols": ["O", "O", "O", "O", "O", "O", "O", "O", "O", "O", "O", "O", "Ti", "Ti", "Ti", "Ti", "Pb", "Pb", "Pb", "Pb"], "cell": [[5.564, 0.0, 0.0], [0.0, 5.564, 0.0], [0.0, 0.0, 7.865504]], "positions": [[1.386644, 1.395378, 7.780727], [4.168644, 1.386622, 0.084777], [1.395356, 4.177378, 7.780727], [4.177356, 4.168622, 0.084777], [0.11745, 0.000307, 1.966376], [2.66455, 2.782307, 1.966376], [1.386644, 1.395378, 4.017528], [4.168644, 1.386622, 3.847975], [1.395356, 4.177378, 4.017528], [4.177356, 4.168622, 3.847975], [5.44655, -0.000307, 5.899128], [2.89945, 2.781693, 5.899128], [-0.0, 0.0, 0.0], [2.782, 2.782, 0.0], [-0.0, 0.0, 3.932752], [2.782, 2.782, 3.932752], [2.786169, -0.000458, 1.966376], [-0.004169, 2.781542, 1.966376], [2.777831, 0.000458, 5.899128], [0.004169, 2.782458, 5.899128]]}}], "superlattice": {"thicknesses_A": {"PbTiO₃": 21.6, "PbZr₀.₂₅Ge₀.₇₅O₃": 25.4}, "atoms_held": [1, 3, 6, 8, 11, 14, 17, 20, 23, 26, 29, 31, 34, 36, 39, 42, 45, 48, 51, 53, 56, 59, 63, 66, 70, 73, 76, 79, 82, 85, 89, 92, 95, 98, 102, 105, 108, 111, 115, 118], "structure_before_relaxing_A": {"symbols": ["O", "O", "O", "O", "O", "O", "O", "O", "O", "O", "O", "O", "O", "O", "O", "O", "O", "O", "O", "O", "O", "O", "O", "O", "O", "O", "O", "O", "O", "O", "O", "O", "O", "Ti", "Ti", "Ti", "Ti", "Ti", "Ti", "Ti", "Ti", "Ti", "Ti", "Ti", "Pb", "Pb", "Pb", "Pb", "Pb", "Pb", "Pb", "Pb", "Pb", "Pb", "Pb", "O", "O", "O", "O", "O", "O", "O", "O", "O", "O", "O", "O", "O", "O", "O", "O", "O", "O", "O", "O", "O", "O", "O", "O", "O", "O", "O", "O", "O", "O", "O", "O", "O", "O", "O", "O", "O", "O", "O", "Zr", "Zr", "Zr", "Ge", "Ge", "Ge", "Ge", "Ge", "Ge", "Ge", "Ge", "Ge", "Ge", "Pb", "Pb", "Pb", "Pb", "Pb", "Pb", "Pb", "Pb", "Pb", "Pb", "Pb", "Pb", "Pb"], "cell": [[5.564, 0.0, 0.0], [0.0, 5.564, 0.0], [-0.030651, -0.010085, 47.066186]], "positions": [[1.355993, 1.385293, 46.981409], [1.386644, 1.395378, 7.780727], [1.386644, 1.395378, 15.646231], [4.168644, 1.386622, 7.950281], [4.168644, 1.386622, 15.815785], [1.364705, 4.167293, 46.981409], [1.395356, 4.177378, 7.780727], [1.395356, 4.177378, 15.646231], [4.177356, 4.168622, 7.950281], [4.177356, 4.168622, 15.815785], [0.11745, 0.000307, 1.966376], [0.11745, 0.000307, 9.83188], [0.11745, 0.000307, 17.697384], [2.66455, 2.782307, 1.966376], [2.66455, 2.782307, 9.83188], [2.66455, 2.782307, 17.697384], [1.386644, 1.395378, 4.017528], [1.386644, 1.395378, 11.883032], [1.386644, 1.395378, 19.748536], [4.168644, 1.386622, 3.847975], [4.168644, 1.386622, 11.713479], [4.168644, 1.386622, 19.578983], [1.395356, 4.177378, 4.017528], [1.395356, 4.177378, 11.883032], [1.395356, 4.177378, 19.748536], [4.177356, 4.168622, 3.847975], [4.177356, 4.168622, 11.713479], [4.177356, 4.168622, 19.578983], [5.44655, -0.000307, 5.899128], [5.44655, -0.000307, 13.764632], [2.89945, 2.781693, 5.899128], [2.89945, 2.781693, 13.764632], [2.89945, 2.781693, 21.630136], [0.0, 0.0, 0.0], [0.0, 0.0, 7.865504], [0.0, 0.0, 15.731008], [2.782, 2.782, 7.865504], [2.782, 2.782, 15.731008], [0.0, 0.0, 3.932752], [0.0, 0.0, 11.798256], [0.0, 0.0, 19.66376], [2.782, 2.782, 3.932752], [2.782, 2.782, 11.798256], [2.782, 2.782, 19.66376], [2.786169, 5.563542, 1.966376], [2.786169, -0.000458, 9.83188], [2.786169, -0.000458, 17.697384], [5.559831, 2.781542, 1.966376], [-0.004169, 2.781542, 9.83188], [-0.004169, 2.781542, 17.697384], [2.777831, 0.000458, 5.899128], [2.777831, 0.000458, 13.764632], [0.004169, 2.782458, 5.899128], [0.004169, 2.782458, 13.764632], [0.004169, 2.782458, 21.630136], [1.463925, 1.464933, 23.541991], [1.454494, 1.46183, 31.368468], [1.445063, 1.458727, 39.194945], [4.0957, 1.465208, 23.610378], [4.086269, 1.462105, 31.436855], [4.076838, 1.459002, 39.263332], [4.098058, 1.465984, 0.023623], [1.463584, 4.097241, 23.563133], [1.454153, 4.094138, 31.38961], [1.444722, 4.091035, 39.216087], [4.095359, 4.097515, 23.631519], [4.085928, 4.094412, 31.457996], [4.076497, 4.091309, 39.284473], [4.097717, 4.098291, 0.044764], [0.038621, 0.012279, 25.66936], [0.02919, 0.009176, 33.495837], [0.019759, 0.006073, 41.322314], [2.692234, 2.750177, 25.623643], [2.682803, 2.747074, 33.45012], [2.673372, 2.743971, 41.276597], [1.383659, 1.387233, 27.55477], [1.374228, 1.38413, 35.381247], [1.364797, 1.381027, 43.207724], [4.166368, 1.387509, 27.471354], [4.156937, 1.384406, 35.297831], [4.147506, 1.381303, 43.124308], [1.383485, 4.171836, 27.528633], [1.374054, 4.168733, 35.35511], [1.364623, 4.16563, 43.181587], [4.166194, 4.172112, 27.445217], [4.156763, 4.169009, 35.271694], [4.147332, 4.165906, 43.098171], [5.520663, 5.550169, 21.50415], [5.511232, 5.547066, 29.330627], [5.501801, 5.543963, 37.157104], [5.49237, 5.54086, 44.983581], [2.857619, 2.809168, 29.376345], [2.848188, 2.806065, 37.202822], [2.838757, 2.802962, 45.029299], [-0.002358, -0.000776, 23.586755], [-0.011789, -0.003879, 31.413232], [-0.02122, -0.006982, 39.239709], [2.779642, 2.781224, 23.586755], [2.770211, 2.778121, 31.413232], [2.76078, 2.775018, 39.239709], [2.782, 2.782, -0.0], [-0.007074, -0.002327, 27.499994], [-0.016505, -0.00543, 35.326471], [-0.025936, -0.008533, 43.152948], [2.774926, 2.779673, 27.499994], [2.765495, 2.77657, 35.326471], [2.756064, 2.773467, 43.152948], [2.79385, 0.017933, 25.637164], [2.784419, 0.01483, 33.463641], [2.774988, 0.011727, 41.290118], [0.039178, 2.786492, 25.636115], [0.029747, 2.783389, 33.462592], [0.020316, 2.780286, 41.289069], [2.765434, 5.544516, 21.536346], [2.756003, 5.541413, 29.362823], [2.746572, 5.53831, 37.1893], [2.737141, 5.535207, 45.015777], [5.510675, 2.772854, 29.363872], [5.501244, 2.769751, 37.190349], [5.491813, 2.766648, 45.016826]]}, "structure_after_relaxing_A": {"symbols": ["O", "O", "O", "O", "O", "O", "O", "O", "O", "O", "O", "O", "O", "O", "O", "O", "O", "O", "O", "O", "O", "O", "O", "O", "O", "O", "O", "O", "O", "O", "O", "O", "O", "Ti", "Ti", "Ti", "Ti", "Ti", "Ti", "Ti", "Ti", "Ti", "Ti", "Ti", "Pb", "Pb", "Pb", "Pb", "Pb", "Pb", "Pb", "Pb", "Pb", "Pb", "Pb", "O", "O", "O", "O", "O", "O", "O", "O", "O", "O", "O", "O", "O", "O", "O", "O", "O", "O", "O", "O", "O", "O", "O", "O", "O", "O", "O", "O", "O", "O", "O", "O", "O", "O", "O", "O", "O", "O", "O", "Zr", "Zr", "Zr", "Ge", "Ge", "Ge", "Ge", "Ge", "Ge", "Ge", "Ge", "Ge", "Ge", "Pb", "Pb", "Pb", "Pb", "Pb", "Pb", "Pb", "Pb", "Pb", "Pb", "Pb", "Pb", "Pb"], "cell": [[5.564, 0.0, 0.0], [0.0, 5.564, 0.0], [-0.030651, -0.010085, 47.066186]], "positions": [[1.311181, 1.424127, 47.026039], [1.386644, 1.395378, 7.780727], [1.447601, 1.390266, 15.655791], [4.168644, 1.386622, 7.950281], [4.234039, 1.407608, 15.774885], [1.329091, 4.128213, 47.031439], [1.395356, 4.177378, 7.780727], [1.463158, 4.200584, 15.659558], [4.177356, 4.168622, 7.950281], [4.240323, 4.161015, 15.767297], [-0.04985, 0.013104, 1.9075], [0.11745, 0.000307, 9.83188], [0.139916, 0.006888, 17.677012], [2.651191, 2.784474, 1.879175], [2.66455, 2.782307, 9.83188], [2.836328, 2.801164, 17.687767], [1.305011, 1.41518, 3.944257], [1.386644, 1.395378, 11.883032], [1.465422, 1.379031, 19.660162], [4.095326, 1.378234, 3.864994], [4.168644, 1.386622, 11.713479], [4.247618, 1.41533, 19.616608], [1.310489, 4.15961, 3.945814], [1.395356, 4.177378, 11.883032], [1.479872, 4.204899, 19.665136], [4.095915, 4.194905, 3.863668], [4.177356, 4.168622, 11.713479], [4.252734, 4.151105, 19.630638], [5.424386, 0.004474, 5.879242], [5.44655, -0.000307, 13.764632], [2.785011, 2.785739, 5.868365], [2.89945, 2.781693, 13.764632], [2.884597, 2.778854, 21.639554], [0.116333, -0.019632, -0.016009], [-0.0, 0.0, 7.865504], [-0.102205, -0.0112, 15.713327], [2.782, 2.782, 7.865504], [2.691613, 2.771145, 15.720376], [0.110811, -0.005445, 3.920979], [0.0, 0.0, 11.798256], [-0.118271, -0.010717, 19.619686], [2.903432, 2.782162, 3.890053], [2.782, 2.782, 11.798256], [2.655473, 2.769007, 19.668527], [3.009156, 5.567441, 1.866074], [2.786169, -0.000458, 9.83188], [2.573824, -0.038644, 17.6848], [5.741172, 2.755819, 1.911102], [-0.004169, 2.781542, 9.83188], [-0.23132, 2.751539, 17.680019], [2.928205, -0.00647, 5.861187], [2.777831, 0.000458, 13.764632], [0.18306, 2.772572, 5.880533], [0.004169, 2.782458, 13.764632], [-0.201795, 2.761145, 21.599863], [1.501141, 1.430154, 23.607458], [1.454494, 1.46183, 31.368468], [1.428626, 1.472895, 39.218301], [4.123513, 1.481383, 23.63124], [4.086269, 1.462105, 31.436855], [4.053114, 1.441633, 39.267498], [4.062964, 1.39859, -0.017267], [1.482662, 4.111308, 23.569071], [1.454153, 4.094138, 31.38961], [1.437691, 4.08707, 39.22799], [4.120997, 4.074062, 23.633029], [4.085928, 4.094412, 31.457996], [4.071628, 4.092284, 39.262521], [4.079803, 4.178327, 0.001254], [0.069768, -0.026523, 25.704317], [0.02919, 0.009176, 33.495837], [-0.073873, -0.006156, 41.360855], [2.84599, 2.715097, 25.660295], [2.682803, 2.747074, 33.45012], [2.641689, 2.724243, 41.312462], [1.465774, 1.362262, 27.544956], [1.374228, 1.38413, 35.381247], [1.269803, 1.379107, 43.203569], [4.236755, 1.35254, 27.501413], [4.156937, 1.384406, 35.297831], [4.0456, 1.383142, 43.195244], [1.409646, 4.184219, 27.553945], [1.374054, 4.168733, 35.35511], [1.300381, 4.109518, 43.18945], [4.213581, 4.112094, 27.504243], [4.156763, 4.169009, 35.271694], [4.089813, 4.202066, 43.185783], [5.633776, 5.580596, 21.56082], [5.569877, 5.539035, 29.346317], [5.501801, 5.543963, 37.157104], [5.449413, 5.550857, 45.057843], [2.887486, 2.725691, 29.388629], [2.848188, 2.806065, 37.202822], [2.648302, 2.766763, 45.093373], [-0.028427, -0.010147, 23.629953], [-0.011789, -0.003879, 31.413232], [-0.018855, -0.015288, 39.258877], [2.754501, 2.787426, 23.576335], [2.770211, 2.778121, 31.413232], [2.769195, 2.782695, 39.221095], [2.838543, 2.794197, -0.022329], [-0.039866, -0.003551, 27.524045], [-0.016505, -0.00543, 35.326471], [0.038864, -0.030746, 43.208462], [2.692878, 2.849668, 27.524166], [2.765495, 2.77657, 35.326471], [2.827764, 2.823802, 43.182483], [2.686945, 0.152371, 25.674876], [2.784419, 0.01483, 33.463641], [2.867742, 0.107995, 41.327398], [-0.201948, 2.804742, 25.671744], [0.029747, 2.783389, 33.462592], [0.157066, 2.775307, 41.317779], [2.598977, 5.54207, 21.610656], [2.703214, 5.683529, 29.387766], [2.746572, 5.53831, 37.1893], [2.937639, 5.613992, 45.095065], [5.410419, 2.808697, 29.381824], [5.501244, 2.769751, 37.190349], [5.693244, 2.743644, 45.056226]]}}, "run_times": ["r²SCAN relaxation of a strained layer in the DFT code, 4 runs (20 atoms): 33 to 93 s each on 16 vCPUs (AMD EPYC, Intel Xeon).", "r²SCAN bands and permittivity of a strained layer in the DFT code, 2 runs (20 atoms): 102 to 206 s each on 16 vCPUs (Intel Xeon).", "r²SCAN, HSE06, dielectric-dependent hybrid and spin–orbit levels of a strained layer in the DFT code, 2 runs (20 atoms): 115 to 244 s each on 16 vCPUs (AMD EPYC, Intel Xeon).", "r²SCAN relaxation of the superlattice (120 atoms): 608 s on 16 vCPUs (Intel Xeon)."]}